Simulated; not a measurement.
{"formula": "Sr3Cu4Ga2", "space_group": "C2/m", "property": "Bader charges", "method": {"name": "r²SCAN, with Bader's analysis of the density", "program": "our DFT code", "known_error": "In our tests on over 100 crystals, our DFT code's and VASP's mean charges of an element differed by 0.01 e in the median, and by about 0.3 e at most, in perchlorates, where our DFT code's match a calculation with all the electrons."}, "notes": ["Sites are numbered by element in the order of the structure's list, and are given only where an element's atoms differ by 0.05 e or more.", "A Bader charge is not an oxidation state: in a salt it's usually smaller, and in an alloy it also counts how the atoms share the space.", "Our own script averages the atoms' charges, and gives any maximum of the density on a bond between two like atoms of a non-metal or metalloid to those atoms.", "Electrons between the atoms, as in an electride, count as an atom's unless the density has a maximum there."], "structure": {"cell": {"a": 11.138, "b": 4.334, "c": 8.461, "beta": 102.55}, "sites": [["Sr", "2a", 0, 0, 0], ["Sr", "4i", 0.3764, 0, 0.6161], ["Cu", "4i", 0.0865, 0, 0.6446], ["Cu", "4i", 0.2487, 0, 0.9179], ["Ga", "4i", 0.326, 0, 0.2135]], "relaxed_in": "r²SCAN", "starting_structure": "a calculated one from the Alexandria database"}, "values": {"mean_charges_e": {"Sr": 1.28, "Cu": -0.64, "Ga": -0.64}, "charges_of_unlike_sites_e": {"Sr1": 1.33, "Sr2": 1.25, "Cu1": -0.77, "Cu2": -0.51}, "mean_basin_volumes_Å3": {"Sr": 21.2, "Cu": 21.0, "Ga": 25.8}}, "ground_state": {"method": "r²SCAN", "program": "our DFT code", "energy_above_hull_meV_per_atom": 17, "magnetic_order": "none"}, "run_times": {"this_property": ["Our DFT code, r²SCAN single point with Bader charges (9 atoms, 480 k-points): 19 s on 16 vCPUs (AMD EPYC)."]}}